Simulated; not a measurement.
{"formula": "Sc4PdZn2In", "space_group": "R-3m", "property": "relaxed structure and formation energy", "method": {"name": "r²SCAN", "program": "dft", "known_error": "On alloys and other crystals with few anions or none in our tests, it missed measured formation enthalpies by 0.05 eV per atom and volumes by 1.5% on average. Its competing phases and elements may have used any of our builds. Put on one zero, their energies agreed within 0.13 meV per atom in nine of ten, but about one magnetic run in fifty ended in another state."}, "notes": ["A learned potential took the relaxation's first steps, and DFT finished it. No distortion of lower symmetry was looked for, except any that an order of spins or orbitals brings, so the crystal may be unstable against one.", "The hull is built from a list of measured and predicted phases of these elements, in the same method. Most of those were relaxed by a learned potential and then loosely by DFT, which in a few left the potential's cell as it was.", "In our tests the cohesive energies of 22 transition metals missed by 0.4 eV per atom on average, and a compound carries its elements' errors in proportion.", "The states at the Fermi level are averaged over about 0.1 eV.", "A label such as Sc1 counts that element's sites, in the structure's order.", "Our list of phases has no other structure of this formula, so none was compared."], "structure": {"cell": {"a": 4.79, "c": 23.322}, "sites": [["Sc", "6c", 0, 0, 0.1182], ["Sc", "6c", 0, 0, 0.37], ["Pd", "3a", 0, 0, 0], ["Zn", "6c", 0, 0, 0.247], ["In", "3b", 0, 0, 0.5]], "relaxed_in": "r²SCAN", "before_relaxation": {"source": "a calculated one from the Alexandria database", "space_group": "R-3m", "cell": {"a": 4.808, "c": 23.485}, "sites": [["Sc", "6c", 0, 0, 0.1187], ["Sc", "6c", 0, 0, 0.3703], ["Pd", "3a", 0, 0, 0], ["Zn", "6c", 0, 0, 0.2474], ["In", "3b", 0, 0, 0.5]]}}, "values": {"formation_energy_eV_per_atom": -0.556, "energy_above_hull_meV_per_atom": 26, "cohesive_energy_eV_per_atom": 3.75, "band_gap_eV": 0.0, "states_at_fermi_level_per_eV_per_atom": 0.58, "unenhanced_sommerfeld_coefficient_mJ_per_K2_per_mol_of_atoms": 1.37, "density_g_per_cm3": 5.72, "volume_Å3_per_atom": 19.31, "magnetic_order": "none", "dimensions_of_bonding": 3, "is_polar": false, "nearest_neighbours_Å": {"Sc–Pd": 2.76, "Sc–Zn": 2.86, "Sc–In": 2.99}, "neighbours": {"Sc1": "1 Pd at 2.76 Å, 4 Zn (3 at 2.86 and 1 at 3.00 Å), 3 In at 2.99 Å and 6 Sc (3 at 3.36 and 3 at 3.57 Å)", "Sc2": "4 Zn (1 at 2.87 and 3 at 3.00 Å), 3 Pd at 2.89 Å, 1 In at 3.03 Å and 6 Sc (3 at 3.25 and 3 at 3.36 Å)", "Pd": "8 Sc (2 at 2.76 and 6 at 2.89 Å) [cube]", "Zn": "8 Sc (3 at 2.86, 1 at 2.87 and 4 at 3.00 Å) and 3 In at 3.34 Å", "In": "8 Sc (6 at 2.99 and 2 at 3.03 Å) and 6 Zn at 3.34 Å"}, "shortest_distances_of_other_pairs_Å": {"Pd–Zn": 3.42}, "lowest_mixture_of_other_formulas": [{"formula": "Sc4PdZn3", "space_group": "P4/mmm", "share_of_atoms": 0.6, "formation_energy_eV_per_atom": -0.535, "structure_is_from": "Alexandria"}, {"formula": "Sc5Pd2In4", "space_group": "Pbam", "share_of_atoms": 0.275, "formation_energy_eV_per_atom": -0.746, "structure_is_by_analogy": true}, {"formula": "Sc2In", "space_group": "P6_3/mmc", "share_of_atoms": 0.075, "formation_energy_eV_per_atom": -0.477, "structure_is_from": "the Materials Project"}, {"formula": "ScZn", "space_group": "Pm-3m", "share_of_atoms": 0.05, "formation_energy_eV_per_atom": -0.407, "structure_is_from": "the Materials Project"}], "energy_above_that_mixture_meV_per_atom": 26}, "notes_on_the_results": {"notes": ["The formation energy is relative to hcp Sc (ferromagnetic in r²SCAN, unlike the real metal; the moments lower that metal by about 40 meV per Sc atom), fcc Pd (ferromagnetic in r²SCAN, unlike the real metal; the moments lower that metal by about 10 meV per Pd atom), hcp Zn and tetragonal In.", "No lower state came from starting with parallel or opposed spins."]}, "run_times": {"relaxation_and_ground_state": ["The learned potential PET-MAD, first guess at the structure, which DFT may not use (8 atoms): 15 s on 4 vCPUs (AMD EPYC).", "r²SCAN single point, 11 runs: from 8 s (8 atoms, 64 k-points, spin-polarised) to 27 s (16 atoms, 121 k-points, spin-polarised, light settings) on 4 vCPUs (AMD EPYC), summing to 2.9 min.", "r²SCAN relaxation (8 atoms, 256 k-points, 5 steps): 16 s on 4 vCPUs (AMD EPYC).", "r²SCAN single point with band energies (8 atoms, 256 k-points, bands at 154 k-points): 15 s on 4 vCPUs (AMD EPYC).", "Together these used 15 vCPU-minutes."]}}